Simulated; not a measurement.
{"formula": "BaYCuTeSe2", "space_group": "Cmcm", "property": "Bader charges", "method": {"name": "r²SCAN+rVV10, with Bader's analysis of the density", "program": "our DFT code", "known_error": "In our tests on over 100 crystals, our DFT code's and VASP's mean charges of an element differed by 0.01 e in the median, and by about 0.3 e at most, in perchlorates, where our DFT code's match a calculation with all the electrons."}, "notes": ["A Bader charge is not an oxidation state: in a salt it's usually smaller, and in an alloy it also counts how the atoms share the space.", "Our own script averages the atoms' charges, and gives any maximum of the density on a bond between two like atoms of a non-metal or metalloid to those atoms.", "The values leave out spin–orbit coupling.", "The remaining notes are on the crystal's structure and ground state.", "r²SCAN+rVV10 puts Cu's and Ag's filled d levels too high, so such a compound's gap is typically 0.6 to 1.1 eV too narrow, and can close."], "values": {"mean_charges_e": {"Ba": 1.44, "Y": 1.92, "Cu": 0.21, "Te": -1.08, "Se": -1.24}, "mean_basin_volumes_Å3": {"Ba": 27.6, "Y": 15.3, "Cu": 15.1, "Te": 38.8, "Se": 35.7}}, "structure": {"cell": {"a": 4.211, "b": 14.361, "c": 11.127}, "sites": [["Ba", "4c", 0, 0.2317, 0.25], ["Y", "4a", 0, 0, 0], ["Cu", "4c", 0, 0.5294, 0.25], ["Te", "4c", 0, 0.9194, 0.25], ["Se", "8f", 0, 0.3729, 0.5679]], "relaxed_in": "r²SCAN+rVV10", "starting_structure": "a calculated one from the Open Quantum Materials Database"}, "ground_state": {"method": "r²SCAN+rVV10", "program": "our DFT code", "energy_above_hull_meV_per_atom": 33, "magnetic_order": "none"}, "run_times": {"this_property": ["Our DFT code, r²SCAN+rVV10 single point with Bader charges (12 atoms, 108 k-points): 52 s on 4 vCPUs (AMD EPYC)."]}}